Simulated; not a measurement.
{"title": "H₂O breaking the last Si–Ge back bond of (*Ge)SiCl₃, on Ge(111), with one H on each top Ge atom", "sort": "cleavage of the last back bond", "process": "chemical etching, by neutral molecules or atoms in a vacuum, with no ions, light or solvent", "equation": "(*Ge)SiCl₃ + H₂O(g) → *GeH + SiCl₃(OH)(g)", "notation": "A star marks an atom that is bound to the rest of the solid, a dot a dangling bond, and (g) one molecule or atom in the gas.", "surface": "Ge(111), with one H on each top Ge atom. In place of one H, a further Si atom with Cl, Cl and Cl was bound to the surface.", "molecules": ["H₂O, water"], "series": [{"series": "A molecule breaks one of a surface atom's bonds (the proton's relay: none; the surface: Ge(111), with one H on each top Ge atom; the site: 1; the bond: to *Ge (a back bond); the atom's end groups: Cl₃; the atom's bonds to the solid: 1; the added atom: Si)", "what_changes": "the etchant", "here": "H₂O"}, {"series": "A molecule breaks one of a surface atom's bonds (the etchant: H₂O; the proton's relay: none; the surface: Ge(111), with one H on each top Ge atom; the site: 1; the bond: to *Ge (a back bond); the atom's bonds to the solid: 1; the added atom: Si)", "what_changes": "the atom's end groups", "here": "Cl₃"}], "method": {"slab": "The slab was cut from the bulk crystal, with 3 bilayers and an H-capped back. The lowest bilayer and its H are held. For this record DFT relaxed all but the 27 held atoms of the slab's 75 (Ge₅₄SiH₁₇Cl₃), in a periodic cell of 12.00 by 12.00 Å at 120° (1.25 nm²) that is 27.5 Å high. The cell's sides and the held atoms' places were set beforehand, with our DFT code, another plane-wave PAW code.", "dft": "Plane-wave PAW DFT in VASP 6.6.1, with a cutoff of 500 eV, a 2×2 mesh of k-points shifted from Γ by 0.5 and 0.5 of a step, Gaussian smearing of 0.01 eV and a dipole correction. Each gas is one molecule in a box, at the same cutoff. The PAW datasets are VASP's Cl_h, Ge_GW, Ge_d, H_GW, O_GW_new and Si, whose projectors are applied in real space on slabs. Of an element's two, the one with the d shell as valence is for its atoms in the bonds that the search named, those that leave, those bound to N, O or F before the step, and a gas's. Structures were converged on r²SCAN+rVV10's own forces, to 0.03 eV/Å unless a doubt says otherwise, by our optimiser, in which a learned potential only chooses the next point. Each energy is then a single point from a fresh start, with its total moment held at a whole number. Where a closed shell on a slab had orbitals that polarise easily, or a narrow gap, a start with opposed moments was tried too, and a triplet if that won, if the gap was narrow or, in r²SCAN+rVV10, if one atom had filled and empty levels close together. A molecule with a small gap was tried at other total moments. Other methods began from r²SCAN+rVV10's moments, and on a slab kept an open shell's total. The lowest state is given, and that search can miss a lower one. The values in HSE06-D3(BJ), rev-vdW-DF2 and RPBE are such single points on r²SCAN+rVV10's structures, and not those methods' own minima or saddles. RPBE has no dispersion term, so can put a state that dispersion binds, as it does a large adsorbed molecule, far too high. Short launches in RPBE start each run, seed its spins, and print the charges of r²SCAN+rVV10's orbitals, which they then hold still. Their energies and forces, of which VASP can warn, aren't used. HSE06's exact exchange is on VASP's coarser grid (PRECFOCK = Fast), which by an estimate puts about 1% of such cases off by 0.02 to 0.05 eV, or over 10% of a small value.", "search": "Paths were searched with the potential PET-MAD (PET-MAD-S 1.6, learned from r²SCAN without spin), with D3(BJ) added. From 1 choice of reacting atoms it relaxed 111 poses with the bonds half made, tried to climb from 16 of them to saddles, and drove the bonds from 10 other starts, and found 24 paths, repeats included. 3 of the lowest paths were then tried in DFT. The record gives one that runs downhill from the gas if there is one, and otherwise the lowest, preferring those without side reactions. Each saddle has a negative curvature in DFT, and was followed down on both sides. A lower path, or another reaction altogether, may exist. Any barrier between the gas and the path's start wasn't searched for in DFT. Beside those counts, a second search from 35 new starts, with another learned potential, offered DFT one further path. The lowest product was also sought by a second search, from new starts.", "clusters": "A value “on a cluster” is the slab's in HSE06-D3(BJ), plus the named method's less HSE06-D3(BJ)'s on H11Cl3Ge4OSi, which is cut from each structure around the reacting atoms, with H on its 9 cut bonds. A gas is its own cluster. Those runs are PySCF's, all-electron and scalar-relativistic (X2C), with density fitting and no counterpoise correction. The functionals are in x2c-TZVPPall with added diffuse functions, and the VV10 and rVV10 terms are evaluated on densities that were converged without them. Whatever the cluster leaves out, such as most of a molecule's binding by dispersion, stays the hybrid's. As a test of the cut, the change from r²SCAN+rVV10 to HSE06-D3(BJ) in the barrier differs by 0.04 eV between cluster and slab, or 2% of that value. In six steps of deposition, ωB97M-V's values on a cluster lay a mean 0.07 eV (6%) from its values on the whole slab in our DFT code, mostly binding more, and 0.19 eV (25%) for one adsorption.", "zero_point_terms": "They are harmonic, from the vibrations of 11 atoms at and around the reacting bonds, with all the others held. DFT's are from central differences of 0.03 Å, which soften the turning of an X–H, so that a free H₂'s or HF's reads up to about 200i cm⁻¹. "}, "known_errors": ["Where 17 saddles from the same search were set against experiments, mostly for small molecules on silicon and metals, r²SCAN+rVV10's energy from the gas was off by 0.38 eV on average (70% of their mean size), and too low in 16. Against seven measured activation energies of eliminations from silanes, halodisilanes and germanes in the gas, r²SCAN+rVV10 with zero-point terms was off by 0.18 eV on average (8%), and missed our mark on the changes between like reactions (0.28 eV off, or about 100% of their mean size). On those molecules ωB97M-V (7%) and CCSD(T) (5%) met our marks. The highest step of one atom's removal didn't predict the measured activation energies of eight whole etches of Si and SiO₂, and missed our mark. Three of those, all by halogens or their atoms, had a stage for which no path to a stable product was found, and the other five were off by 0.8 eV on average (about 80%). These checks, and any counts of repeated searches, are from calculations in our DFT code, another code. The quickest 26 of 28 steps that were searched afresh in both codes had the same sort of outcome, though in one a search found only a part of the path. Their r²SCAN+rVV10 barriers and other energies differed by a mean 0.018 eV (under 2%), and by at most 0.05 eV but for two reaction energies (0.13 and 0.28 eV), whose searches probably found different products. The other 2 weren't compared.", "In a random 44 steps with a whole barrier, a harder search from another seed moved that by a mean 0.04 eV (3%), and lowered no highest saddle by over 0.05 eV, but in two it found only a barrier 0.3 or 0.5 eV (5 or 48%) higher. Of eight with a partial or stray path, it lowered one by 1.05 eV (75% of those barriers' mean). Of 11 with no barrier, it gave a saddle in one. ", "Energies are electronic ones, extrapolated to no smearing, with no zero-point, thermal or entropy terms and no spin–orbit coupling. They hold for this slab and coverage, and the slab's size wasn't varied for this case."], "reacting_bonds": {"mechanism_searched": "The reacting Si atom gains OH, and the Ge atom from which it parts gains H.", "site_and_mechanism": "directly", "bonds_to_form": ["Si72–O76", "Ge46–H77"], "bonds_to_break": ["O76–H77", "Si72–Ge46"]}, "outcome": "One saddle was found on the path.", "values": [{"quantity": "barrier", "definition": "The energy of the saddle less that of the path's start.", "eV": {"r²SCAN+rVV10": 1.58, "HSE06-D3(BJ)": 1.74, "rev-vdW-DF2": 1.51, "RPBE": 1.51, "ωB97M-V on a cluster": 1.77}, "agreement": "The slab's 3 methods with dispersion span 0.23 eV, or 15% of r²SCAN+rVV10's value.", "zero_point_term_to_add_eV": {"r²SCAN+rVV10": -0.03}}, {"quantity": "saddle's energy from the gas", "definition": "The energy of the saddle less that of the reactants apart. It's negative where the saddle lies below the gas's level.", "eV": {"r²SCAN+rVV10": 1.36, "HSE06-D3(BJ)": 1.55, "rev-vdW-DF2": 1.33, "RPBE": 1.58, "ωB97M-V on a cluster": 1.59}, "agreement": "The slab's 3 methods with dispersion agree on the sign, and span 0.22 eV, or 16% of r²SCAN+rVV10's value. RPBE, without dispersion, has the same sign as r²SCAN+rVV10.", "zero_point_term_to_add_eV": {"r²SCAN+rVV10": 0.0}}, {"quantity": "reverse barrier", "definition": "The energy of the saddle less that of the path's end.", "eV": {"r²SCAN+rVV10": 2.16, "HSE06-D3(BJ)": 2.1, "rev-vdW-DF2": 1.94, "RPBE": 2.32, "ωB97M-V on a cluster": 2.33}, "agreement": "The slab's 3 methods with dispersion span 0.22 eV, or 10% of r²SCAN+rVV10's value.", "zero_point_term_to_add_eV": {"r²SCAN+rVV10": 0.01}}, {"quantity": "largest rise", "definition": "Each method's own largest rise from one state to a later one, between the reactants and the products, among the states that it calculated. In r²SCAN+rVV10 it's from the path's start to the saddle.", "eV": {"r²SCAN+rVV10": 1.58, "HSE06-D3(BJ)": 1.74, "rev-vdW-DF2": 1.51, "RPBE": 1.58, "ωB97M-V on a cluster": 1.77}, "agreement": "The slab's 3 methods with dispersion span 0.23 eV, or 15% of r²SCAN+rVV10's value.", "zero_point_term_to_add_eV": {"r²SCAN+rVV10": -0.03}}, {"quantity": "adsorption energy", "definition": "The energy of the path's start less that of the reactants apart. It's negative where the gas binds, before it reacts. Only places near the reacting sites were searched.", "eV": {"r²SCAN+rVV10": -0.22, "HSE06-D3(BJ)": -0.19, "rev-vdW-DF2": -0.19, "RPBE": 0.07, "ωB97M-V on a cluster": -0.18}, "agreement": "The slab's 3 methods with dispersion agree on the sign, and span 0.03 eV, or 14% of r²SCAN+rVV10's value. RPBE, without dispersion, has the opposite sign to r²SCAN+rVV10.", "zero_point_term_to_add_eV": {"r²SCAN+rVV10": 0.03}}, {"quantity": "reaction energy", "definition": "The energy of the products apart less that of the reactants apart. It's negative where the step releases energy. The surface after was relaxed from this path's end, and may not be in its lowest form.", "eV": {"r²SCAN+rVV10": -0.49, "HSE06-D3(BJ)": -0.13, "rev-vdW-DF2": -0.3, "RPBE": -0.86, "ωB97M-V on a cluster": -0.36}, "agreement": "The slab's 3 methods with dispersion agree on the sign, and span 0.36 eV, or 73% of r²SCAN+rVV10's value. RPBE, without dispersion, has the same sign as r²SCAN+rVV10.", "zero_point_term_to_add_eV": {"r²SCAN+rVV10": -0.02}}, {"quantity": "reaction energy before anything leaves", "definition": "The energy of the path's end less that of the reactants apart.", "eV": {"r²SCAN+rVV10": -0.8, "HSE06-D3(BJ)": -0.54, "rev-vdW-DF2": -0.62, "RPBE": -0.74, "ωB97M-V on a cluster": -0.74}, "agreement": "The slab's 3 methods with dispersion agree on the sign, and span 0.26 eV, or 32% of r²SCAN+rVV10's value. RPBE, without dispersion, has the same sign as r²SCAN+rVV10.", "zero_point_term_to_add_eV": {"r²SCAN+rVV10": -0.01}}, {"quantity": "desorption energy of what leaves", "definition": "The energy of the products apart less that of the path's end. It includes the surface's relaxation afterwards, and no barrier to it was searched for.", "eV": {"r²SCAN+rVV10": 0.3, "HSE06-D3(BJ)": 0.41, "rev-vdW-DF2": 0.32, "RPBE": -0.12, "ωB97M-V on a cluster": 0.38}, "agreement": "The slab's 3 methods with dispersion agree on the sign, and span 0.11 eV, or 37% of r²SCAN+rVV10's value. RPBE, without dispersion, has the opposite sign to r²SCAN+rVV10.", "zero_point_term_to_add_eV": {"r²SCAN+rVV10": -0.01}}], "rate_constants": {"about": "log₁₀ of rates in s⁻¹ over one saddle at one site, by harmonic transition-state theory. Each takes its method's energies, and r²SCAN+rVV10's quantum vibrations of the atoms that the zero-point terms cover, with those under 50 cm⁻¹ raised to that. The spread is that of the methods with dispersion. It isn't the whole error, since tunnelling, other paths, anharmonic motion and the other atoms' entropy are left out. None is given where a barrier is too low for the theory, or from a molecule that the method binds by under 3kT. They haven't been checked against measurements, and aren't rates of growth or etching.", "tables": [{"of": "From the gas over the saddle. It's for a free site and an ideal gas at 1 Torr, and holds while adsorbed molecules mostly desorb again. None is given where they would mostly fill the site.", "rates": [{"celsius": 25, "log10_per_second": {"r²SCAN+rVV10": -20.6, "HSE06-D3(BJ)": -23.8, "rev-vdW-DF2": -20.0, "RPBE": -24.3, "ωB97M-V on a cluster": -24.5}, "spread_in_decades": 4.5}, {"celsius": 250, "log10_per_second": {"r²SCAN+rVV10": -10.9, "HSE06-D3(BJ)": -12.7, "rev-vdW-DF2": -10.5, "RPBE": -13.0, "ωB97M-V on a cluster": -13.1}, "spread_in_decades": 2.6}, {"celsius": 600, "log10_per_second": {"r²SCAN+rVV10": -5.6, "HSE06-D3(BJ)": -6.7, "rev-vdW-DF2": -5.4, "RPBE": -6.8, "ωB97M-V on a cluster": -6.9}, "spread_in_decades": 1.5}]}, {"of": "From the path's start over the saddle. The molecule can desorb instead, so this doesn't rank gases by how readily they react.", "rates": [{"celsius": 25, "log10_per_second": {"r²SCAN+rVV10": -15.4, "HSE06-D3(BJ)": -18.2, "rev-vdW-DF2": -14.3, "RPBE": null, "ωB97M-V on a cluster": -18.7}, "spread_in_decades": 4.4}, {"celsius": 250, "log10_per_second": {"r²SCAN+rVV10": -4.6, "HSE06-D3(BJ)": -6.2, "rev-vdW-DF2": -4.0, "RPBE": null, "ωB97M-V on a cluster": -6.4}, "spread_in_decades": 2.4}]}, {"of": "Backwards from the path's end over the saddle. The molecule can desorb instead, so this doesn't rank gases by how readily they react.", "rates": [{"celsius": 25, "log10_per_second": {"r²SCAN+rVV10": -24.4, "HSE06-D3(BJ)": -23.3, "rev-vdW-DF2": -20.7, "RPBE": null, "ωB97M-V on a cluster": -27.2}, "spread_in_decades": 6.5}, {"celsius": 250, "log10_per_second": {"r²SCAN+rVV10": -8.6, "HSE06-D3(BJ)": -8.0, "rev-vdW-DF2": -6.5, "RPBE": null, "ωB97M-V on a cluster": -10.2}, "spread_in_decades": 3.7}, {"celsius": 600, "log10_per_second": {"r²SCAN+rVV10": -0.2, "HSE06-D3(BJ)": 0.1, "rev-vdW-DF2": 1.0, "RPBE": null, "ωB97M-V on a cluster": -1.2}, "spread_in_decades": 2.2}]}]}, "notes": ["A separate search over sites and conformers found no product of this equation alone that lies more than 0.05 eV below this path's."], "states": {"about": "All of these are r²SCAN+rVV10's, unless a key names another method. An atom's number is its place in the cell, and a bonded neighbour is any atom within about 1.3 times the sum of the covalent radii, which at a saddle can be a mere contact. Energies count from the surface before the step, with any arriving gas far away. An imaginary wavenumber is from DFT's curvature along a direction that the optimiser's model gave, so its size is roughly a lower limit. Stiff vibrations are the harmonic ones above 1300 cm⁻¹, of the atoms around the reacting bonds alone. A slab's gap and edges are those of the whole thin slab at its k-points, surface states and underside included, so they aren't the material's own. Those points omit Γ, so they can overstate even the slab's gap, and serve only to compare states. Where a molecule has no bound empty level, its LUMO is a state of its box. The dipole is the whole cell's, and is positive where its positive end is on top. Bader's charges are left out where their basins were doubtful, and on a slab with covalent bonds between like atoms, where their signs can mislead. Hirshfeld's are on another scale, and are usually several times smaller. ", "in_order": [{"state": "the surface before the step", "is": "a minimum", "lengths_Å": {"Si72–Ge46": 2.37}, "bonded_neighbours_Å": {"Ge46": "Si72 2.37, Ge39 2.44, Ge40 2.45, Ge37 2.45", "Si72": "Cl75 2.05, Cl73 2.05, Cl74 2.05, Ge46 2.37"}, "hirshfeld_charges_e": {"Ge46": -0.02, "Si72": 0.26}, "gap_eV": {"r²SCAN+rVV10": 1.49, "HSE06-D3(BJ)": 1.82}, "band_edges_from_the_vacuum_eV": {"r²SCAN+rVV10": {"highest_filled": -4.97, "lowest_empty": -3.48}, "HSE06-D3(BJ)": {"highest_filled": -5.17, "lowest_empty": -3.34}}, "dipole_e_Å": -0.19}, {"state": "the arriving gas", "is": "a molecule of H₂O", "lengths_Å": {"O76–H77": 0.96}, "stiff_vibrations_per_cm": [1629, 3778, 3882], "bonded_neighbours_Å": {"O76": "H77 0.96, H78 0.96", "H77": "O76 0.96"}, "hirshfeld_charges_e": {"O76": -0.31, "H77": 0.15}, "homo_lumo_gap_eV": {"r²SCAN+rVV10": 7.19, "HSE06-D3(BJ)": 7.95}}, {"state": "the path's start", "is": "a minimum", "energy_eV": -0.22, "lengths_Å": {"Si72–O76": 4.22, "Ge46–H77": 4.69, "O76–H77": 0.96, "Si72–Ge46": 2.37}, "stiff_vibrations_per_cm": [1627, 3737, 3834], "bonded_neighbours_Å": {"Ge46": "Si72 2.37, Ge39 2.45, Ge40 2.45, Ge37 2.45", "Si72": "Cl75 2.05, Cl73 2.06, Cl74 2.06, Ge46 2.37", "O76": "H78 0.96, H77 0.96", "H77": "O76 0.96"}, "hirshfeld_charges_e": {"Ge46": -0.02, "Si72": 0.26, "O76": -0.29, "H77": 0.11}, "gap_eV": {"r²SCAN+rVV10": 1.49, "HSE06-D3(BJ)": 1.82}, "dipole_e_Å": -0.14}, {"state": "the saddle", "is": "a saddle", "energy_eV": 1.36, "lengths_Å": {"Si72–O76": 1.76, "Ge46–H77": 2.07, "O76–H77": 1.05, "Si72–Ge46": 3.16}, "angles_deg": {"H77–O76–Si72": 102, "Ge46–Si72–O76": 68, "O76–H77–Ge46": 145, "Si72–Ge46–H77": 45}, "imaginary_wavenumber_per_cm": 297, "stiff_vibrations_per_cm": [2268, 3494], "bonded_neighbours_Å": {"Ge46": "Ge40 2.46, Ge37 2.46, Ge39 2.50", "Si72": "O76 1.76, Cl75 2.02, Cl74 2.02, Cl73 2.06", "O76": "H78 0.98, H77 1.05, Si72 1.76", "H77": "O76 1.05"}, "hirshfeld_charges_e": {"Ge46": -0.08, "Si72": 0.39, "O76": -0.13, "H77": 0.09}, "gap_eV": {"r²SCAN+rVV10": 1.47, "HSE06-D3(BJ)": 1.8}, "dipole_e_Å": 0.24}, {"state": "the path's end", "is": "a minimum", "energy_eV": -0.8, "lengths_Å": {"Si72–O76": 1.61, "Ge46–H77": 1.54, "O76–H77": 3.19, "Si72–Ge46": 4.63}, "stiff_vibrations_per_cm": [2070, 3645], "bonded_neighbours_Å": {"Ge46": "H77 1.54, Ge39 2.44, Ge40 2.44, Ge37 2.44", "Si72": "O76 1.61, Cl75 2.02, Cl73 2.03, Cl74 2.04", "O76": "H78 0.97, Si72 1.61", "H77": "Ge46 1.54"}, "hirshfeld_charges_e": {"Ge46": 0.05, "Si72": 0.4, "O76": -0.28, "H77": -0.07}, "gap_eV": {"r²SCAN+rVV10": 1.48, "HSE06-D3(BJ)": 1.82}, "dipole_e_Å": -0.22}, {"state": "the surface after the step", "is": "a minimum", "lengths_Å": {"Ge46–H77": 1.54}, "stiff_vibrations_per_cm": [2038], "bonded_neighbours_Å": {"Ge46": "H77 1.54, Ge40 2.44, Ge39 2.44, Ge37 2.44", "H77": "Ge46 1.54"}, "hirshfeld_charges_e": {"Ge46": 0.05, "H77": -0.06}, "gap_eV": {"r²SCAN+rVV10": 1.49, "HSE06-D3(BJ)": 1.82}, "band_edges_from_the_vacuum_eV": {"r²SCAN+rVV10": {"highest_filled": -4.69, "lowest_empty": -3.2}, "HSE06-D3(BJ)": {"highest_filled": -4.87, "lowest_empty": -3.05}}, "dipole_e_Å": 0.0}, {"state": "the leaving gas", "is": "a molecule of SiHOCl₃", "lengths_Å": {"Si72–O76": 1.62}, "stiff_vibrations_per_cm": [3835], "bonded_neighbours_Å": {"Si72": "O76 1.62, Cl73 2.02, Cl75 2.03, Cl74 2.03", "O76": "H78 0.96, Si72 1.62"}, "hirshfeld_charges_e": {"Si72": 0.4, "O76": -0.29}, "homo_lumo_gap_eV": {"r²SCAN+rVV10": 7.4, "HSE06-D3(BJ)": 7.98}}]}, "structures": {"about": "Positions in Å of the reacting groups and the atoms that hold them, with the vacuum along +z. The minima and saddles are r²SCAN+rVV10's. The slab is periodic in its plane, so two bonded atoms may be printed a cell apart.", "the path's start": "Ge37 1.99 8.08 14.08; Ge39 4.00 4.58 14.11; Ge40 6.02 8.08 14.08; Ge46 4.00 6.92 14.83; Si72 4.00 6.92 17.21; Cl73 2.35 5.97 17.98; Cl74 5.65 5.95 17.98; Cl75 4.02 8.81 17.98; O76 4.07 2.76 17.90; H77 4.64 3.53 18.01; H78 3.21 3.06 18.22", "the saddle": "Ge37 2.04 8.05 14.12; Ge39 4.00 4.71 14.03; Ge40 5.96 8.06 14.11; Ge46 4.01 6.96 15.10; Si72 4.14 6.84 18.26; Cl73 4.36 6.13 20.18; Cl74 5.72 8.09 18.06; Cl75 2.28 7.64 18.24; O76 4.24 5.24 17.53; H77 4.24 5.46 16.50; H78 4.87 4.55 17.83", "the path's end": "Ge37 2.00 8.08 14.06; Ge39 3.99 4.62 14.08; Ge40 6.00 8.08 14.07; Ge46 4.00 6.93 14.85; Si72 4.46 5.26 19.14; Cl73 4.78 4.36 20.93; Cl74 6.15 6.27 18.62; Cl75 2.91 6.55 19.33; O76 4.05 4.20 18.00; H77 3.99 6.95 16.39; H78 4.77 3.80 17.48"}, "run_times": ["relaxations with the learned potential PET-MAD and D3(BJ) (75 atoms): 58 s on 8 vCPUs (AMD EPYC).", "search for the step's paths with the learned potential PET-MAD and D3(BJ) (78 atoms): 1,420 s on 16 vCPUs (AMD EPYC).", "starts for a second search with the learned potential PET-MAD and D3(BJ) (78 atoms): 260 s on 8 vCPUs (AMD EPYC).", "searches for saddles and their ends with a learned potential, and not DFT (78 atoms): 184 s on one shared H100.", "single points on a second search's paths with the learned potential PET-MAD and D3(BJ) (78 atoms): 47 s on 4 vCPUs (Intel Xeon).", "search for the lowest product with the learned potential PET-MAD and D3(BJ) (78 atoms): 97 s on 16 vCPUs (AMD EPYC).", "first guesses at the step's saddles with the learned potential PET-MAD and D3(BJ) (78 atoms): 156 s on 16 vCPUs (AMD EPYC).", "relaxations with a learned potential, and not DFT (72 atoms): 9 s on one shared H100.", "checks of the proposed structures with the learned potential PET-MAD and D3(BJ) (78 atoms): 33 s on 8 vCPUs (Intel Xeon).", "single points of a molecule or a capped cluster in HSE06-D3(BJ), ωB97M-V, r²SCAN+rVV10, in a triple-zeta basis, in PySCF, 4 runs (17 to 20 atoms): 149 to 215 s each on 16 vCPUs (AMD EPYC, Intel Xeon).", "single points of a molecule or a capped cluster in HSE06-D3(BJ), ωB97M-V, r²SCAN+rVV10, in a triple-zeta basis, in PySCF, 3 runs (3 to 14 atoms): 12 to 83 s each on 8 vCPUs (AMD EPYC)."]}